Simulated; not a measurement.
{"formula": "Li2InSbBr6", "space_group": "R-3", "property": "Bader charges", "method": {"name": "r²SCAN+rVV10, with Bader's analysis of the density", "program": "our DFT code", "known_error": "In our tests on over 100 crystals, our DFT code's and VASP's mean charges of an element differed by 0.01 e in the median, and by about 0.3 e at most, in perchlorates, where our DFT code's match a calculation with all the electrons."}, "notes": ["A Bader charge is not an oxidation state: in a salt it's usually smaller, and in an alloy it also counts how the atoms share the space.", "Our own script averages the atoms' charges, and gives any maximum of the density on a bond between two like atoms of a non-metal or metalloid to those atoms.", "The values leave out spin–orbit coupling.", "The remaining notes are on the crystal's structure and ground state.", "The gap of a halide in r²SCAN+rVV10 is typically 25 to 35% too narrow, by our tests.", "With spin–orbit coupling a gap in r²SCAN+rVV10 is usually too narrow, so it needn't be nearer the real one than the gap without."], "values": {"mean_charges_e": {"Li": 0.91, "In": 0.78, "Sb": 1.42, "Br": -0.67}, "mean_basin_volumes_Å3": {"Li": 3.9, "In": 32.3, "Sb": 20.2, "Br": 38.4}}, "structure": {"cell": {"a": 6.868, "c": 23.082}, "sites": [["Li", "6c", 0, 0, 0.169], ["In", "3a", 0, 0, 0], ["Sb", "3b", 0, 0, 0.5], ["Br", "18f", -0.0048, 0.3369, 0.5679]], "relaxed_in": "r²SCAN+rVV10", "starting_structure": "a calculated one from the Alexandria database"}, "ground_state": {"method": "r²SCAN+rVV10", "program": "our DFT code", "energy_above_hull_meV_per_atom": 110, "magnetic_order": "none"}, "notes_on_the_results": {"notes": ["The basins leave out 8% of the cell, where the density is under 0.001 electrons per bohr³."]}, "run_times": {"this_property": ["Our DFT code, r²SCAN+rVV10 single point with Bader charges (10 atoms, 196 k-points): 12 s on 16 vCPUs (Intel Xeon)."]}}